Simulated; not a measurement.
{"formula": "BiInSn2S5", "space_group": "Cmc2_1", "property": "large polarons", "method": {"name": "r²SCAN+rVV10, by Fröhlich's model and Feynman's solution of it, from the band masses, the Born charges and the vibrations at Γ, with the response to a field in r²SCAN", "program": "dft", "known_error": "In our tests on six simple semiconductors and halides, the electrons' coupling lay within 20% of the value that follows from measurements in five (listed by Devreese, arXiv:cond-mat/0004497) and was half of it in CuCl (whose measured phonon we took from memory), and holes, edges of d or f bands and compounds of Pb, Bi or Po weren't tested."}, "notes": ["The values leave out spin–orbit coupling.", "The remaining notes are on the crystal's structure and ground state.", "Without spin–orbit coupling, the gap in r²SCAN+rVV10 of a compound of Pb, Bi or Po can be far wider than the real one, as it is in PbTe and Bi₂Te₃.", "With spin–orbit coupling a gap in r²SCAN+rVV10 is usually too narrow, so it needn't be nearer the real one than the gap without."], "caution": "Some of these results are doubtful; see the notes after them.", "structure": {"cell": {"a": 3.944, "b": 17.639, "c": 12.888}, "sites": [["Bi", "4a", 0, 0.2023, 0], ["In", "4a", 0, 0.4598, 0.4087], ["Sn", "4a", 0, 0.1331, 0.292], ["Sn", "4a", 0, 0.1327, 0.646], ["S", "4a", 0, 0.0361, 0.0248], ["S", "4a", 0, 0.2875, 0.6574], ["S", "4a", 0, 0.3219, 0.3503], ["S", "4a", 0, 0.3567, 0.0042], ["S", "4a", 0, 0.4682, 0.749]], "relaxed_in": "r²SCAN+rVV10", "starting_structure": "a calculated one from the Alexandria database"}, "values": {"electron_frohlich_coupling": null, "electron_polaron_binding_meV": null, "electron_polaron_mass_m_e": null, "hole_frohlich_coupling": null, "hole_polaron_binding_meV": null, "hole_polaron_mass_m_e": null, "mean_longitudinal_polar_phonon_meV": null}, "ground_state": {"method": "r²SCAN+rVV10", "program": "dft", "energy_above_hull_meV_per_atom": 62, "magnetic_order": "none"}, "notes_on_the_results": {"notes": ["A vibration at Γ is too near zero to tell whether the crystal would distort. It lies at 17i cm⁻¹, and its kinetic energy is 85% Sn and 11% S. The model can't be solved with that vibration. ε∞, which doesn't depend on the vibrations, is 10.86."]}, "run_times": {"this_property": ["r²SCAN+rVV10 finite-difference Γ-point phonons with their ground state (18 atoms, 81 k-points): 8.1 min on 16 vCPUs (Intel Xeon).", "r²SCAN DFPT permittivity and Born charges with their ground state (18 atoms, 81 k-points, further k-points of its own for the field's response): 2.3 min on 16 vCPUs (Intel Xeon).", "r²SCAN+rVV10 single point with band energies, 5 runs (18 atoms, 24 k-points): from 11 s (bands at 16 k-points) to 60 s (bands at 204 k-points) on 16 vCPUs (Intel Xeon), summing to 2.9 min.", "r²SCAN+rVV10 single point with band energies, 2 runs (18 atoms, 24 k-points, bands at 1 k-point): 17 to 22 s each on 4 vCPUs (Intel Xeon).", "Together these used 3.6 vCPU-hours."]}}